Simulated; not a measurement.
{"material": "amorphous SiO₂/largely crystalline HfO₂ with an oxide layer of 50% Mg and 50% Nb", "family": "dipole layers between amorphous silica and largely crystalline hafnia", "design": {"dopant": "Nb", "codopant": "Mg", "share": 50}, "added_cations_1e14_per_cm2": {"Mg": 3.63, "Nb": 3.63}, "method": "Learned potentials made this structure. NEP89 quenched the two films, and PET-MAD relaxed them, and then, with every mass set to 25 u, melted the middle of the stack at 5000 K, held it at 3200 K for 4.5 ps, cooled it to 1400 K in 9 ps and then to 100 K, and relaxed it. r²SCAN at 500 eV (PAW, Γ point, dipole correction) then relaxed it for up to 12 steps, towards 0.12 eV/Å. Atoms tagged 0 stayed where the potentials put them, and those tagged 2 moved as one body. The undoped stacks' and crystalline oxides' values were calculated beforehand in the DFT code, with the same PAW files. A threshold shift is the vacuum step of a blank, which is the same stack with a layer of HfO₂, less this stack's.", "check_against_measurements": "This method missed its check: for six elements, differences between mean shifts were 0.32 V off, where 0.25 was allowed and predicting no change gives 0.44. That supports a large change's direction, and not its size. The other quantities are unchecked. No measured shift was compared for Nb.", "limits": "There is no silicon channel, gate metal or fixed charge, and the layer was put at the interface by hand. The potentials have no explicit long-range electrostatics. PET-MAD's energies favour large dipoles more than r²SCAN's do, so it probably exaggerates differences between layers. The slab's free faces can set its gap. The melt's height is fixed by an assumed volume for each oxide, which the added thickness mostly repeats.", "note": "This is one small glass. Its step scatters from glass to glass by 0.6 to 1.2 V, depending on the layer, so only the mean of many is a prediction. A state's shares are as the DFT code divides it among the atoms, and another division would give other shares.", "zero_of_the_shifts": "The blank only adds HfO₂ to HfO₂, which should shift nothing, yet its vacuum step lies 0.26 ± 0.05 V from that of the stack with no layer, for an unknown cause. So the zero of these shifts is unsure by about that much, and those from the blank were mostly more negative than the measured ones. This layer's mean shift is negative from the blank and positive from the stack with no layer, so the calculation doesn't show which way it moves a threshold.", "threshold_shift_of_all_cells_V": {"mean": -0.062, "standard_error": 0.082, "cells": 128, "mean_from_the_stack_with_no_layer": 0.203}, "r2SCAN": {"vacuum_step_hafnia_less_silica_eV": -2.073, "slab_gap_eV": 2.968, "highest_filled_state_shares": {"O": 0.94, "Si": 0.03, "Hf": 0.0, "Mg": 0.02, "Nb": 0.01}, "lowest_empty_state_shares": {"O": 0.32, "Si": 0.01, "Hf": 0.05, "Mg": 0.01, "Nb": 0.61}, "threshold_shift_V": 0.447, "largest_force_left_eV_per_angstrom": 0.097, "dopants": {"Mg": {"effective_coordination_number": 4.31, "oxygen_bond_angstrom": 2.042, "share_of_its_oxygens_on_Si": 0.32, "share_of_its_oxygens_on_Hf": 0.63}, "Nb": {"effective_coordination_number": 4.96, "oxygen_bond_angstrom": 1.937, "share_of_its_oxygens_on_Si": 0.2, "share_of_its_oxygens_on_Hf": 0.75}}, "Si_O_Si_bridges": 44, "oxygens_on_one_Si": 8, "O_O_bonds": 0}, "structure_from_the_learned_potentials": {"cell_angstrom": [10.5, 10.5, 29.0], "elements": "O Si O O O O O O O O O O O Si Si Si O O Si Si O O O O Si Si O Si Si O Si O Si O O O O Si O Si Si O O O Si O O O O O Si O O O O O O O Si O Si O Si O O Si Si Si Si O O O O Hf O O O Hf O O O Hf O O Hf O O Hf Hf O O Hf O O O O Hf O O O O Hf Hf O Hf O Hf Hf O Hf O O O Hf O O Hf O O Hf O O O Hf Hf O Hf O O O O Hf Hf O O Hf O O O O O Hf O O Mg O O Nb Mg O O O O Mg Nb O O O O Nb O Mg O O O Nb", "tags": "1001100011101111001100100000111001101100011111010110100111100001110011001211212221112211222111111221212222212112122211212211211122122112211122211111111111111111111111", "positions_angstrom": [[7.849, 3.436, 12.193], [8.002, 7.991, 6.163], [7.133, 3.147, 7.534], [8.21, 6.26, 9.406], [10.414, 4.97, 12.731], [8.863, 3.274, 5.626], [6.727, 7.056, 5.776], [1.797, 2.548, 8.613], [4.508, 8.508, 15.102], [9.792, 1.946, 17.58], [1.134, 5.812, 10.572], [3.029, 1.208, 6.699], [0.735, 9.298, 11.631], [6.755, 2.977, 11.098], [0.96, 4.467, 11.526], [9.868, 9.985, 10.964], [7.755, 9.486, 5.501], [6.931, 1.698, 5.277], [4.846, 7.379, 11.222], [0.441, 1.407, 13.901], [6.109, 5.636, 7.909], [7.339, 0.576, 7.637], [0.252, 3.325, 10.554], [2.779, 5.827, 8.515], [5.842, 5.8, 6.322], [6.678, 1.872, 8.404], [9.803, 2.257, 8.082], [6.895, 0.259, 6.079], [3.456, 9.356, 9.655], [8.874, 10.418, 12.12], [8.252, 2.991, 13.708], [10.271, 7.116, 8.294], [10.006, 3.238, 6.763], [1.402, 1.056, 12.659], [4.451, 1.724, 14.358], [5.298, 10.439, 6.081], [6.397, 4.271, 10.188], [5.68, 1.361, 13.39], [10.113, 4.796, 7.209], [2.876, 5.554, 6.915], [8.895, 7.682, 8.952], [7.149, 1.896, 9.948], [9.038, 4.392, 18.4], [4.666, 8.85, 10.601], [4.524, 9.053, 13.536], [7.235, 1.622, 13.967], [8.03, 8.326, 7.748], [3.566, 6.436, 11.011], [1.516, 6.285, 6.33], [5.667, 10.213, 13.288], [2.01, 10.228, 11.954], [4.183, 9.732, 8.247], [5.587, 2.242, 12.017], [0.881, 2.665, 6.114], [4.234, 6.1, 6.191], [9.197, 8.804, 10.048], [10.089, 0.26, 14.704], [2.785, 0.053, 10.546], [2.378, 6.558, 9.888], [3.01, 3.944, 6.721], [10.464, 6.344, 6.87], [6.355, 4.455, 5.507], [4.367, 0.51, 7.284], [9.81, 2.516, 13.595], [10.469, 0.737, 10.032], [6.702, 5.684, 9.434], [2.219, 2.569, 7.033], [7.271, 3.165, 5.921], [0.341, 2.195, 9.379], [2.36, 8.159, 9.508], [9.401, 7.14, 5.864], [5.075, 1.674, 8.187], [0.377, 7.414, 20.128], [9.194, 10.089, 23.295], [4.521, 6.744, 17.111], [9.854, 6.968, 15.021], [5.694, 8.626, 21.902], [0.501, 0.58, 16.6], [2.194, 0.849, 21.715], [2.195, 3.374, 21.903], [7.444, 0.883, 23.671], [9.297, 5.973, 19.579], [0.688, 4.999, 19.589], [0.432, 2.25, 20.055], [7.443, 7.507, 22.191], [3.942, 6.134, 23.663], [3.872, 2.298, 20.09], [4.092, 4.656, 16.974], [2.194, 10.091, 23.296], [3.945, 8.942, 23.723], [9.192, 0.843, 21.712], [5.031, 9.648, 19.951], [7.516, 2.375, 20.044], [7.669, 9.781, 15.912], [1.89, 2.084, 17.733], [6.995, 6.862, 16.973], [5.654, 2.813, 19.145], [3.944, 0.883, 23.666], [2.194, 8.624, 21.904], [5.699, 8.787, 18.325], [5.695, 6.1, 21.71], [0.515, 3.738, 17.952], [3.944, 2.258, 22.196], [9.194, 3.369, 21.907], [5.694, 4.843, 23.292], [7.441, 3.693, 23.721], [3.942, 7.51, 22.193], [9.14, 1.29, 19.416], [7.443, 8.941, 23.718], [5.746, 6.574, 18.858], [3.259, 10.047, 19.326], [0.445, 3.69, 23.721], [2.458, 10.41, 16.526], [5.695, 10.092, 23.295], [9.196, 8.62, 21.903], [0.441, 6.131, 23.671], [0.489, 8.517, 18.461], [4.186, 7.567, 20.07], [9.197, 6.093, 21.71], [2.436, 6.099, 19.435], [2.188, 6.098, 21.713], [3.945, 3.693, 23.721], [6.174, 4.542, 17.965], [8.627, 7.936, 16.216], [0.444, 7.504, 22.197], [0.074, 4.302, 16.097], [2.193, 1.209, 19.557], [2.214, 7.695, 18.117], [0.445, 8.94, 23.723], [7.443, 6.134, 23.663], [3.196, 3.503, 15.584], [2.194, 4.842, 23.294], [7.443, 2.256, 22.197], [9.478, 7.188, 17.978], [8.037, 3.993, 14.917], [0.444, 2.255, 22.195], [5.694, 3.376, 21.901], [10.256, 9.2, 16.704], [5.716, 0.768, 19.031], [2.251, 4.928, 17.71], [5.697, 0.85, 21.714], [9.194, 4.841, 23.295], [0.442, 0.881, 23.667], [8.173, 10.261, 18.636], [8.269, 10.327, 13.923], [3.077, 9.541, 13.011], [1.445, 1.773, 15.143], [0.236, 5.403, 14.562], [7.853, 3.863, 16.873], [7.448, 6.905, 19.95], [4.997, 5.293, 14.989], [4.448, 2.651, 17.473], [7.257, 7.54, 14.599], [3.254, 4.442, 13.838], [6.722, 0.226, 17.337], [0.527, 10.466, 18.927], [4.947, 0.297, 16.525], [4.23, 5.116, 19.255], [7.081, 2.021, 17.299], [5.731, 6.948, 15.429], [1.974, 5.808, 14.547], [3.712, 8.892, 17.108], [5.029, 7.656, 12.826], [2.292, 3.996, 12.258], [6.075, 6.748, 10.468], [3.474, 1.623, 16.085]]}, "structure_after_r2SCAN": {"cell_angstrom": [10.5, 10.5, 29.0], "elements": "O Si O O O O O O O O O O O Si Si Si O O Si Si O O O O Si Si O Si Si O Si O Si O O O O Si O Si Si O O O Si O O O O O Si O O O O O O O Si O Si O Si O O Si Si Si Si O O O O Hf O O O Hf O O O Hf O O Hf O O Hf Hf O O Hf O O O O Hf O O O O Hf Hf O Hf O Hf Hf O Hf O O O Hf O O Hf O O Hf O O O Hf Hf O Hf O O O O Hf Hf O O Hf O O O O O Hf O O Mg O O Nb Mg O O O O Mg Nb O O O O Nb O Mg O O O Nb", "tags": "1001100011101111001100100000111001101100011111010110100111100001110011001211212221112211222111111221212222212112122211212211211122122112211122211111111111111111111111", "positions_angstrom": [[7.788, 3.616, 12.055], [8.002, 7.991, 6.163], [7.133, 3.147, 7.534], [8.195, 6.281, 9.434], [10.32, 5.119, 12.566], [8.863, 3.274, 5.626], [6.727, 7.056, 5.776], [1.797, 2.548, 8.613], [4.543, 8.75, 14.969], [9.845, 2.197, 17.298], [1.076, 5.878, 10.474], [3.029, 1.208, 6.699], [0.697, 9.372, 11.627], [6.719, 3.073, 10.992], [0.874, 4.537, 11.409], [9.847, 10.032, 10.898], [7.755, 9.486, 5.501], [6.931, 1.698, 5.277], [4.808, 7.439, 11.193], [0.428, 1.628, 13.68], [6.109, 5.636, 7.909], [7.339, 0.576, 7.637], [0.176, 3.368, 10.484], [2.779, 5.827, 8.515], [5.842, 5.8, 6.322], [6.678, 1.872, 8.404], [9.803, 2.257, 8.082], [6.895, 0.259, 6.079], [3.414, 9.39, 9.62], [8.809, 10.548, 11.966], [8.218, 3.176, 13.551], [10.271, 7.116, 8.294], [10.006, 3.238, 6.763], [1.378, 1.222, 12.453], [4.39, 1.86, 14.133], [5.298, 10.439, 6.081], [6.282, 4.326, 10.098], [5.658, 1.5, 13.223], [10.113, 4.796, 7.209], [2.876, 5.554, 6.915], [8.895, 7.682, 8.952], [7.182, 1.949, 9.925], [9.086, 4.615, 18.141], [4.606, 8.913, 10.602], [4.502, 9.23, 13.397], [7.193, 1.801, 13.815], [8.03, 8.326, 7.748], [3.519, 6.493, 11.018], [1.516, 6.285, 6.33], [5.652, 10.362, 13.09], [1.962, 10.342, 11.856], [4.183, 9.732, 8.247], [5.526, 2.368, 11.867], [0.881, 2.665, 6.114], [4.234, 6.1, 6.191], [9.202, 8.81, 10.032], [10.102, 0.462, 14.476], [2.735, 0.113, 10.443], [2.356, 6.596, 9.853], [3.01, 3.944, 6.721], [10.464, 6.344, 6.87], [6.355, 4.455, 5.507], [4.367, 0.51, 7.284], [9.761, 2.69, 13.389], [10.503, 0.739, 9.967], [6.677, 5.737, 9.417], [2.219, 2.569, 7.033], [7.271, 3.165, 5.921], [0.339, 2.211, 9.352], [2.334, 8.187, 9.468], [9.401, 7.14, 5.864], [5.075, 1.674, 8.187], [0.438, 7.653, 19.829], [9.249, 10.324, 22.986], [4.57, 6.945, 16.852], [9.87, 7.263, 14.699], [5.749, 8.861, 21.593], [0.515, 0.801, 16.334], [2.249, 1.084, 21.406], [2.25, 3.609, 21.594], [7.5, 1.118, 23.362], [9.354, 6.208, 19.282], [0.739, 5.241, 19.299], [0.491, 2.488, 19.76], [7.498, 7.742, 21.882], [3.998, 6.369, 23.354], [3.908, 2.525, 19.796], [4.132, 4.873, 16.695], [2.25, 10.326, 22.987], [4.0, 9.176, 23.414], [9.247, 1.078, 21.403], [5.083, 9.865, 19.65], [7.566, 2.62, 19.762], [7.692, 9.994, 15.685], [1.949, 2.331, 17.456], [7.037, 7.056, 16.703], [5.698, 3.038, 18.878], [4.0, 1.118, 23.358], [2.25, 8.859, 21.595], [5.75, 9.031, 18.02], [5.75, 6.335, 21.401], [0.566, 3.987, 17.659], [3.999, 2.494, 21.887], [9.249, 3.604, 21.598], [5.749, 5.078, 22.983], [7.496, 3.928, 23.413], [3.998, 7.745, 21.884], [9.183, 1.531, 19.116], [7.498, 9.176, 23.409], [5.803, 6.776, 18.574], [3.325, 10.286, 18.999], [0.501, 3.925, 23.413], [2.474, 10.645, 16.262], [5.75, 10.327, 22.986], [9.251, 8.855, 21.595], [0.497, 6.366, 23.363], [0.531, 8.754, 18.163], [4.233, 7.803, 19.768], [9.253, 6.328, 21.402], [2.478, 6.347, 19.122], [2.244, 6.333, 21.404], [4.0, 3.928, 23.412], [6.226, 4.771, 17.729], [8.656, 8.147, 15.954], [0.499, 7.739, 21.888], [0.099, 4.593, 15.828], [2.238, 1.433, 19.261], [2.252, 7.94, 17.811], [0.5, 9.175, 23.414], [7.499, 6.369, 23.354], [3.213, 3.735, 15.325], [2.249, 5.077, 22.986], [7.498, 2.491, 21.888], [9.544, 7.396, 17.684], [8.009, 4.208, 14.723], [0.5, 2.49, 21.887], [5.749, 3.61, 21.592], [10.277, 9.418, 16.433], [5.765, 1.001, 18.771], [2.29, 5.184, 17.413], [5.752, 1.084, 21.405], [9.249, 5.076, 22.986], [0.497, 1.116, 23.358], [8.213, 10.491, 18.387], [8.257, 10.513, 13.757], [3.038, 9.693, 12.924], [1.432, 2.029, 14.908], [0.277, 5.699, 14.311], [7.872, 4.093, 16.65], [7.504, 7.15, 19.658], [5.021, 5.497, 14.721], [4.491, 2.887, 17.21], [7.272, 7.788, 14.343], [3.262, 4.697, 13.595], [6.743, 0.454, 17.075], [0.566, 10.703, 18.639], [4.971, 0.557, 16.296], [4.256, 5.336, 18.979], [7.128, 2.246, 17.049], [5.761, 7.156, 15.167], [2.01, 6.105, 14.252], [3.742, 9.142, 16.864], [4.993, 7.768, 12.791], [2.185, 4.068, 12.167], [6.034, 6.807, 10.441], [3.478, 1.856, 15.857]]}, "run_times": ["melt and quench of 2 cells with the learned potential PET-MAD, 64 runs (166 atoms): 3,460 to 5,289 s each on 4 vCPUs (AMD EPYC).", "r²SCAN relaxation, 128 runs (166 atoms): 103 to 1,461 s each on 16 vCPUs (AMD EPYC, Intel Xeon).", "HSE06 single point, 4 runs (166 atoms): 423 to 511 s each on 16 vCPUs (AMD EPYC)."]}